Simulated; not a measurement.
{"formula": "CaGeF6", "space_group": "Fm-3m", "property": "electronic permittivity and Born charges", "method": {"name": "HSE06 perturbation theory, with the ions held, on the structure from r²SCAN", "program": "dft", "known_error": "In our tests of HSE06 on 19 crystals without moments, the electronic permittivity was typically 2% from the measured one, and at worst 35% too low."}, "notes": ["The indices and the reflectance, at normal incidence, hold well below the gap and above the vibrations, and the polarisability is by Clausius and Mossotti's relation.", "Tensors have x along a and y in the plane of a and b, and a Born tensor is that of the atom at its site's listed position, with a row for each direction of the field.", "The remaining notes are on the crystal's structure and ground state.", "The gap of a halide in r²SCAN is typically 25 to 35% too narrow, by our tests."], "caution": "Some of these results are doubtful; see the notes after them.", "structure": {"cell": {"a": 8.081}, "sites": [["Ca", "4a", 0, 0, 0], ["Ge", "4b", 0.5, 0.5, 0.5], ["F", "24e", 0.2776, 0, 0]], "relaxed_in": "r²SCAN", "starting_structure": "a calculated one from the Open Quantum Materials Database"}, "values": {"electronic_permittivity": 1.8, "refractive_index": 1.34, "principal_refractive_indices": [1.341, 1.341, 1.341], "birefringence": 0.0, "reflectance_below_the_gap": 0.021, "electronic_polarisability_Å3_per_formula_unit": 6.62, "electronic_permittivity_tensor": [[1.8, 0, 0], [0, 1.8, 0], [0, 0, 1.8]], "born_charges_e": [{"site": "Ca", "mean": 2.45}, {"site": "Ge", "mean": 3.68}, {"site": "F", "mean": -1.02, "tensor": [[-1.75, 0, 0], [0, -0.66, 0], [0, 0, -0.66]]}]}, "ground_state": {"method": "r²SCAN", "program": "dft", "energy_above_hull_meV_per_atom": 7, "magnetic_order": "none"}, "notes_on_the_results": {"notes": ["The structure's stability wasn't tested in HSE06. In r²SCAN a vibration at Γ is imaginary, at 36i cm⁻¹.", "The remaining notes are on the crystal's structure and ground state.", "The crystal lies 7 meV per atom above another structure of this formula, one built by analogy with a form of CaSnF₆, in space group R-3."]}, "run_times": {"this_property": ["HSE06 single point (8 atoms, 3×3×3 k-mesh): 6 s on 16 vCPUs (Intel Xeon).", "HSE06 DFPT permittivity and Born charges with their ground state (8 atoms, 3×3×3 k-mesh, further k-points of its own for the field's response): 12 s on 16 vCPUs (AMD EPYC).", "Together these used 4.8 vCPU-minutes."]}}